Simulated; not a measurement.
{"formula": "V3Ni4Pt", "space_group": "I4/mmm", "property": "orbital make-up of the electronic states", "method": {"name": "r²SCAN, with Löwdin's projections of the states", "program": "our DFT code", "known_error": "In our tests on 61 crystals, our DFT code and VASP agreed within 0.05 eV on a centre and 1 point on a share nine times in ten, but another choice of orbitals often changes a share by 10 to 60% of itself, and typically moves a centre by 0.1 eV, or by 0.3 for an early metal's d and 0.7 for a metal's p."}, "notes": ["Our DFT code projects the states on free atoms' orbitals, made orthogonal by Löwdin's method, and our own script averages over energy, so counts and shares are approximate.", "A shell's centre is the mean energy of the middle 80% of its filled states, over all its element's atoms, and its marks are the means around their 10% and 90% points. Its count includes its share of the bonds, so a formally empty shell has one too.", "Energies are from the Fermi level, and states are counted down to −12 eV, or −17 for V 3d. A shell may have gaps between its marks, so its centre is a mean and needn't be a level. Weight in a distant band can pull a mark far out, and the centre too.", "Densities of states are of both spins, and are converged to about 5%, except beside narrow peaks and in dips. Those at the Fermi level are averaged over about 0.1 eV, so beside a steep edge they take in its tail.", "The rest of the states lies in shells that aren't named, such as most elements' outer s, or in no orbital, as between the atoms. Most metals' empty p shells aren't projected on, so their neighbours' counts and shares take in part of that weight.", "These states are calculated without spin–orbit coupling, which would split Pt 5d.", "The remaining notes are on the crystal's structure and ground state.", "r²SCAN can give a metal moments that are too large, or that the real one lacks, and can choose the wrong order."], "structure": {"cell": {"a": 3.588, "c": 14.881}, "sites": [["V", "2a", 0, 0, 0], ["V", "4e", 0, 0, 0.2535], ["Ni", "8g", 0, 0.5, 0.1273], ["Pt", "2b", 0, 0, 0.5]], "relaxed_in": "r²SCAN", "starting_structure": "a calculated one from the Alexandria database"}, "values": {"filled_shells": {"V 3d": {"electrons_per_atom": 4.0, "centre_eV": -2.14, "lower_mark_eV": -4.8, "upper_mark_eV": -0.3}, "Ni 3d": {"electrons_per_atom": 8.8, "centre_eV": -2.27, "lower_mark_eV": -4.0, "upper_mark_eV": -0.9}, "Pt 5d": {"electrons_per_atom": 8.9, "centre_eV": -4.63, "lower_mark_eV": -6.1, "upper_mark_eV": -1.7}}, "states_at_the_fermi_level_per_eV_per_atom": 0.91, "mean_states_per_eV_per_atom_in_ranges_from_the_fermi_level": {"−1.5 to 0 eV": 1.25, "−0.3 to 0 eV": 0.99, "0 to 0.3 eV": 0.94, "0 to 1.5 eV": 1.05}, "shares_at_the_fermi_level_percent": {"V 3d": 50, "Ni 3d": 37, "Pt 5d": 6, "the rest": 7}, "states_at_the_fermi_level_per_eV_per_atom_of_its_element": {"V 3d": 1.21, "Ni 3d": 0.67, "Pt 5d": 0.43}}, "ground_state": {"method": "r²SCAN", "program": "our DFT code", "energy_above_hull_meV_per_atom": 101, "magnetic_order": "antiferromagnetic"}, "notes_on_the_results": {"notes": ["Within 1.5 eV of the Fermi level the density of states, per eV and atom and averaged over about 0.1 eV, is highest (2.04) at the lower end of that range. Within 1.5 eV of the Fermi level it is lowest (0.89) at +0.70 eV."]}, "run_times": {"this_property": ["Our DFT code, r²SCAN single point with density of states (16 atoms, 448 k-points, 2,548-point k-mesh for the density of states, spin-polarised): 92 s on 16 vCPUs (AMD EPYC)."]}}